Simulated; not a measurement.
{"about": "The threshold displacement energy is the least kinetic energy that one atom of a crystal has to be given for a defect to be left behind. It decides which ions and electrons damage the crystal in plasma etching, ion implantation and electron microscopy, and it depends strongly on the direction of the kick.", "case": "As, bonded to 4 Ga, in GaAs (zinc blende structure), kicked in one direction (random direction 5, along [0.75 0.4 1], 54° from pointing at a bonded neighbour)", "series": ["Displacing As, bonded to 4 Ga, in GaAs (zinc blende structure), as the kick's direction (indexed in cubic axes) changes", "Displacing an atom X, bonded to 4 A, in crystals AX of the zinc blende structure, with the kick's direction fixed (random direction 5, along [0.75 0.4 1], 54° from pointing at a bonded neighbour), as the crystal changes"], "method": "Born–Oppenheimer molecular dynamics in r²SCAN, in VASP (plane waves to 300 eV, the PAW files Ga, As, one mean-value k-point, no spin, and Gaussian smearing of 0.1 eV), in a cell of 144 atoms at the lattice constants of r²SCAN. One atom of the relaxed crystal is given the kick, and our own velocity Verlet integrator moves the atoms on VASP's forces. Friction on the half of the atoms that lie farthest from the kick stands in for the rest of the crystal. A trajectory ends once every atom is back on a site of its own element, though not necessarily its first one, or once the damage has stopped changing. What is left is then relaxed, and counts as damage if an atom is still out of place and the cell lies over 0.5 eV above the perfect one. The kick is raised in strides of 20%, or more while no atom gets far, and the first stride that leaves damage is halved. Where an atom first went over 1.8 bonds and came back, at under two thirds of the threshold, the kicks 9.5% on either side are tried too.", "limits": "The nuclei are classical and start at rest, with no thermal or zero-point motion, which would blur the threshold. The electrons stay in their lowest state without spin, so excited states and doping play no part. The cell as a whole is neutral, though a vacancy and an interstitial in it can take opposite charges. Damage counts as lasting if it's still there at the end, however small the barrier to its healing, so much of it may not survive at room temperature. A stronger kick doesn't always leave more damage, and a narrow window of damage can be missed between the kicks that were tried, or below them.", "tests_of_the_method": "The cell's size, the friction and the rules for ending a trajectory were tested without DFT, on 180 thresholds in eight classical models of Si, diamond, SiC, GaN, CdTe, quartz and MgO, against longer runs in cells of about 4,000 atoms with no friction, and with the damage relaxed in both. Of the thresholds for any damage, 60% were the same and 86% within 20%, but 8% differed by over a factor of 1.5, and those for a vacancy and an interstitial did about as well. In the same models a search in steps of 9.5% found a lower window of damage in a tenth of the cases, a median 30% lower. The PAW files' errors at short range are from two free atoms' energy in r²SCAN, in VASP at 400 eV, less that with all electrons, in PySCF. Of 24 relaxed vacancy–interstitial pairs that were drawn at random (in Al2O3, AlN, GaAs, Ge, MgO, Si3N4, SiC, SiGe, SiO2), and run for 0.5 ps at about 250 K, 24 lasted. ", "lab_check": "In tetrahedral semiconductors this method passed its check against measurements. It sets r²SCAN's least threshold for a vacancy and an interstitial, over 10 to 16 directions, against one study's least threshold for each atom, as measured by irradiation with electrons: Si in Si, 10.4 against 12.9 eV (−19%, Loferski and Rappaport, Phys. Rev. 111, 432 (1958)); Ge in Ge, 9.52 against 14.5 eV (−34%, Loferski and Rappaport, Phys. Rev. 111, 432 (1958)); C in diamond, 31.1 against 35 eV (−11%, Phys. Rev. B 14, 3690 (1976)); C in SiC (3C), 18 against 21 eV (−14%, Limoge, C. R. Physique 9, 370 (2008)); As in GaAs, 10.4 against 10 eV (+4%, Barry et al., IEEE Trans. Nucl. Sci. 37, 1726 (1990)); P in InP, 10.4 against 8 eV (+30%, Massarani and Bourgoin, Phys. Rev. B 34, 2470 (1986)); Ga in GaN, 23.7 against 19 eV (+25%, IEEE Trans. Nucl. Sci. (2002)). The median error is 19%, against a pass mark of 25%. Of the 13 pairs whose measured values differ by a factor of 1.5 or more, 11 are in the right order, against a mark of 80%, and the error in their log ratios is 32% of those ratios' size, against a mark of 50%. Our rule for an empty site was changed after InP's first results had been seen. That is 7 of the 14 atoms that were planned, and the rest were left out for their cost and their little use in chips. Indium in InP wasn't among them, as its two measurements disagree (3 to 4 eV, and 6.7), but our 10.4 eV is at least 55% over both, and with 6.7 the pairs' order would just miss its mark. Our damage may be among any element and has to last only a picosecond or less, whereas a measurement is put down to one element, and sees only defects that last far longer.", "crystal_in_r²SCAN": {"name": "GaAs (zinc blende structure)", "axes_in_which_directions_are_indexed_Å": {"a": [5.67, 0.0, 0.0], "b": [0.0, 5.67, 0.0], "c": [0.0, 0.0, 5.67]}, "volume_per_atom_Å³": 22.78, "masses_Da": {"Ga": 69.72, "As": 74.92}, "shortest_distance_between_the_supercell's_images_Å": 16.5, "the_struck_atom's_bonds_Å": {"Ga": [2.46, 2.46, 2.46, 2.46]}, "the_struck_atom's_Bader_charge": -0.66, "mean_Bader_charges": {"Ga": 0.66, "As": -0.66}}, "direction": {"name": "random direction 5, along [0.75 0.4 1], 54° from pointing at a bonded neighbour", "unit_vector": [0.57, 0.306, 0.762], "atoms_near_its_line": [{"element": "Ga", "ahead_Å": 0.16, "aside_Å": 2.45}, {"element": "Ga", "ahead_Å": 0.71, "aside_Å": 2.35}, {"element": "Ga", "ahead_Å": 1.45, "aside_Å": 1.98}, {"element": "As", "ahead_Å": 3.78, "aside_Å": 1.34}, {"element": "Ga", "ahead_Å": 4.48, "aside_Å": 1.41}]}, "threshold_displacement_energy_in_r²SCAN": {"for_any_lasting_damage": {"eV": 13.7, "between_eV": [13.1, 14.3]}, "for_a_vacancy_and_an_interstitial": {"eV": 15.0, "between_eV": [14.3, 15.7]}, "about": "Each is the middle of the two kicks that it lies between. The second needs an empty site: one that is left over when as many sites as possible are each given an atom of their own, within 0.8 of their shortest bond, or 0.65 for an atom of another element that has a nearer site. The second is usually sought up to three times the first, or 153 eV. The first also counts switched bonds and swapped atoms, if they cost over 0.5 eV. Either counts damage among any of the crystal's elements, and not only the struck one."}, "kicks_tried_in_r²SCAN": [{"kick_eV": 6.91, "outcome": "no damage: the crystal healed", "farthest_move_of_the_struck_atom_Å": 2.09, "most_kinetic_energy_of_another_atom_eV": 1.5, "fs": 242, "steps": 51, "drift_in_energy_as_percent_of_the_kick": 0.0}, {"kick_eV": 8.29, "outcome": "no damage: the crystal healed", "farthest_move_of_the_struck_atom_Å": 2.33, "most_kinetic_energy_of_another_atom_eV": 1.5, "fs": 255, "steps": 56, "drift_in_energy_as_percent_of_the_kick": 0.0}, {"kick_eV": 9.95, "outcome": "no damage: the crystal healed", "farthest_move_of_the_struck_atom_Å": 2.65, "most_kinetic_energy_of_another_atom_eV": 2.3, "fs": 306, "steps": 66, "drift_in_energy_as_percent_of_the_kick": -0.1}, {"kick_eV": 11.9, "outcome": "no damage: the crystal healed", "farthest_move_of_the_struck_atom_Å": 3.49, "most_kinetic_energy_of_another_atom_eV": 1.5, "fs": 546, "steps": 94, "drift_in_energy_as_percent_of_the_kick": 0.3}, {"kick_eV": 13.1, "outcome": "no damage: the crystal healed", "farthest_move_of_the_struck_atom_Å": 4.08, "most_kinetic_energy_of_another_atom_eV": 2.1, "fs": 583, "steps": 106, "drift_in_energy_as_percent_of_the_kick": 0.3}, {"kick_eV": 14.3, "outcome": "damage with no empty site (atoms on another element's site: 1 As and 1 Ga)", "farthest_move_of_the_struck_atom_Å": 5.11, "most_kinetic_energy_of_another_atom_eV": 0.8, "stored_energy_eV": 2.65, "fs": 725, "steps": 118, "drift_in_energy_as_percent_of_the_kick": 0.4}, {"kick_eV": 15.7, "outcome": "damage (empty sites: 1 As; atoms between sites or sharing one: 1 As and 1 Ga)", "farthest_move_of_the_struck_atom_Å": 5.29, "most_kinetic_energy_of_another_atom_eV": 1.0, "stored_energy_eV": 7.16, "fs": 693, "steps": 117, "drift_in_energy_as_percent_of_the_kick": 0.5}, {"kick_eV": 17.2, "outcome": "damage (empty sites: 1 As; atoms between sites or sharing one: 1 As and 1 Ga)", "farthest_move_of_the_struck_atom_Å": 5.81, "most_kinetic_energy_of_another_atom_eV": 1.2, "stored_energy_eV": 7.1, "fs": 673, "steps": 118, "drift_in_energy_as_percent_of_the_kick": 0.4}], "course_of_the_weakest_damaging_kick_in_r²SCAN": {"kick_eV": 14.3, "columns": ["fs", "the struck atom's distance from its site, Å", "its kinetic energy, eV", "the cell's potential energy, eV"], "rows": [[6.74, 0.41, 13.56, 0.74], [8.64, 0.52, 13.17, 1.13], [12.54, 0.74, 12.28, 1.98], [18.65, 1.07, 11.01, 3.08], [27.3, 1.52, 9.75, 4.0], [41.61, 2.17, 6.79, 6.77], [60.43, 2.82, 3.15, 9.72], [93.27, 3.56, 1.56, 9.76], [139.82, 4.29, 0.58, 11.6], [199.82, 4.69, 0.44, 11.39], [304.82, 5.07, 0.12, 10.98], [454.82, 4.33, 0.02, 10.71], [679.82, 4.19, 0.08, 9.8]], "highest_potential_energy": {"eV": 12.24, "as_percent_of_the_kick": 86, "fs": 169.8, "the_struck_atom's_distance_from_its_site_Å": 4.55}, "most_kinetic_energy_of_another_atom": {"element": "Ga", "eV": 0.81, "fs": 98.9}, "closest_approaches_Å": {"As–As": 2.15, "As–Ga": 2.09, "Ga–Ga": 2.46}, "error_of_the_PAW_files_for_two_free_atoms_that_close_as_percent_of_the_kick": {"As–As": -0.1, "As–Ga": 0.1}}, "what_it_leaves_in_r²SCAN": {"kick_eV": 14.3, "the_struck_atom_ends": "on another site of its own element, 4.0 Å from its start", "empty_sites": [], "atoms_out_of_place": 2, "those_atoms": [{"atom": "another Ga (number 56)", "moved_Å": 2.56, "nearest_site": "As", "from_that_site_Å": 0.11, "neighbours_Å": [["Ga", 2.38], ["Ga", 2.38], ["Ga", 2.38], ["As", 2.49]]}, {"atom": "another As (number 57)", "moved_Å": 2.48, "nearest_site": "Ga", "from_that_site_Å": 0.07, "neighbours_Å": [["As", 2.49], ["As", 2.49], ["As", 2.49], ["Ga", 2.49]]}], "atoms_that_took_a_like_atom's_site": 1, "stored_energy_eV": 2.65, "stored_as_percent_of_the_kick": 19}, "what_the_weakest_kick_that_empties_a_site_leaves_in_r²SCAN": {"kick_eV": 15.7, "the_struck_atom_ends": "sharing a site of Ga with an atom of Ga, 5.0 Å from its start", "empty_sites": [{"element": "As", "from_the_struck_atom's_site_Å": 0.0}], "atoms_out_of_place": 2, "those_atoms": [{"atom": "the struck As (number 1)", "moved_Å": 4.98, "nearest_site": "Ga", "from_that_site_Å": 1.49, "from_the_nearest_empty_site_or_its_periodic_image_Å": 4.98, "shares_that_site_with_number": 84, "neighbours_Å": [["Ga", 2.3], ["As", 2.42], ["As", 2.48], ["Ga", 2.97], ["Ga", 3.0]]}, {"atom": "another Ga (number 84)", "moved_Å": 0.98, "nearest_site": "Ga", "from_that_site_Å": 0.98, "from_the_nearest_empty_site_or_its_periodic_image_Å": 4.39, "shares_that_site_with_number": 1, "neighbours_Å": [["As", 2.3], ["As", 2.36], ["As", 2.38]]}], "atoms_that_took_a_like_atom's_site": 0, "stored_energy_eV": 7.16, "stored_as_percent_of_the_kick": 46}, "energies_by_method": {"about": "Single points in VASP, without spin, on the r²SCAN structures from the kick of 14.3 eV, each less the perfect cell's energy in the same method. They show how far the methods agree on the energies behind the threshold, and aren't thresholds themselves.", "potential_energy_of_its_highest_frame": {"r²SCAN": {"eV": 12.24}, "PBEsol": {"eV": 10.62, "percent_over_r²SCAN": -13.2}, "RPBE": {"eV": 11.01, "percent_over_r²SCAN": -10.0}, "HSE06": {"eV": 12.58, "percent_over_r²SCAN": 2.8}, "with_other_settings": {"r²SCAN on four k-points": {"eV": 12.18, "percent_over_r²SCAN": -0.4}}, "the_methods_agree_on_its_sign": true}, "energy_stored_in_the_relaxed_damage": {"r²SCAN": {"eV": 2.65}, "PBEsol": {"eV": 2.29, "percent_over_r²SCAN": -13.5}, "RPBE": {"eV": 2.4, "percent_over_r²SCAN": -9.5}, "HSE06": {"eV": 2.72, "percent_over_r²SCAN": 2.5}, "with_other_settings": {"r²SCAN on four k-points": {"eV": 2.67, "percent_over_r²SCAN": 0.6}}, "the_methods_agree_on_its_sign": true}, "spin": "In r²SCAN, a start from parallel moments on the atoms around the damage finds no lower state with spin."}, "projectiles_from_r²SCAN's_threshold_for_any_damage": {"about": "The least energy with which each could hand a free atom of this element 13.7 eV, in one head-on collision. These aren't a real ion's thresholds: it loses energy on its way in and pushes on several atoms at once, but in a compound can hand on more by way of another element's atom.", "ions_eV": {"H": 261.0, "He": 71.1, "B": 31.1, "F": 21.2, "Ar": 15.1, "As": 13.7, "Xe": 14.8}, "electron_keV": 349.0}, "structures": {"about": "Lengths are in Å, positions are Cartesian, and atoms are counted from 0.", "primitive_cell": {"symbols": ["Ga", "As"], "cell": [[0.0, 2.8349, 2.8349], [2.8349, 0.0, 2.8349], [2.8349, 2.8349, 0.0]], "positions": [[0.0, 0.0, 0.0], [1.4174, 1.4174, 1.4174]]}, "struck_atom_of_the_primitive_cell": 1, "supercell_in_primitive_vectors": [[-5, 2, 2], [-2, 5, -1], [2, 1, -5]], "struck_atom_of_the_supercell": {"number": 1, "starts_at": [15.592, -9.922, -1.417]}, "supercell_after_the_kick_of_14.3_eV": {"symbols": ["Ga", "As", "Ga", "As", "Ga", "As", "Ga", "As", "Ga", "As", "Ga", "As", "Ga", "As", "Ga", "As", "Ga", "As", "Ga", "As", "Ga", "As", "Ga", "As", "Ga", "As", "Ga", "As", "Ga", "As", "Ga", "As", "Ga", "As", "Ga", "As", "Ga", "As", "Ga", "As", "Ga", "As", "Ga", "As", "Ga", "As", "Ga", "As", "Ga", "As", "Ga", "As", "Ga", "As", "Ga", "As", "Ga", "As", "Ga", "As", "Ga", "As", "Ga", "As", "Ga", "As", "Ga", "As", "Ga", "As", "Ga", "As", "Ga", "As", "Ga", "As", "Ga", "As", "Ga", "As", "Ga", "As", "Ga", "As", "Ga", "As", "Ga", "As", "Ga", "As", "Ga", "As", "Ga", "As", "Ga", "As", "Ga", "As", "Ga", "As", "Ga", "As", "Ga", "As", "Ga", "As", "Ga", "As", "Ga", "As", "Ga", "As", "Ga", "As", "Ga", "As", "Ga", "As", "Ga", "As", "Ga", "As", "Ga", "As", "Ga", "As", "Ga", "As", "Ga", "As", "Ga", "As", "Ga", "As", "Ga", "As", "Ga", "As", "Ga", "As", "Ga", "As", "Ga", "As"], "cell": [[11.3395, -8.5046, -8.5046], [11.3395, -8.5046, 8.5046], [-11.3395, -8.5046, 8.5046]], "positions": [[14.21, -11.35, -2.79], [18.44, -9.93, 1.43], [14.15, -14.17, -0.06], [15.61, -12.77, 1.43], [14.17, -17.01, 2.83], [15.58, -15.59, 4.25], [17.05, -14.2, 2.86], [18.43, -12.76, 4.27], [14.18, -19.84, 5.67], [15.59, -18.42, 7.08], [8.52, -8.52, -5.66], [9.93, -7.1, -4.25], [8.51, -11.34, -2.83], [9.93, -9.92, -1.42], [11.37, -8.51, -2.83], [12.76, -7.1, -1.39], [8.5, -14.18, 0.0], [9.91, -12.76, 1.42], [11.34, -11.34, 0.0], [12.72, -9.89, 1.43], [8.52, -17.01, 2.81], [9.92, -15.58, 4.24], [11.34, -14.17, 2.83], [12.77, -12.76, 4.24], [14.15, -11.29, 2.83], [15.59, -9.92, 4.26], [8.5, -19.79, 5.64], [9.93, -18.42, 7.08], [11.34, -17.0, 5.66], [12.75, -15.59, 7.09], [14.17, -14.17, 5.67], [15.58, -12.76, 7.09], [8.53, -22.7, 8.54], [9.94, -21.26, 9.93], [5.67, -8.5, -2.84], [7.09, -7.09, -1.42], [2.84, -14.17, 0.0], [4.25, -12.75, 1.41], [5.67, -11.33, 0.0], [7.09, -9.92, 1.42], [8.51, -8.51, 0.0], [9.92, -7.08, 1.42], [2.84, -17.01, 2.87], [4.27, -15.6, 4.26], [5.66, -14.18, 2.84], [7.08, -12.76, 4.25], [8.5, -11.34, 2.84], [9.9, -9.92, 4.27], [11.31, -8.5, 2.85], [12.75, -7.08, 4.25], [5.68, -17.05, 5.71], [7.1, -15.56, 7.06], [8.52, -14.15, 5.67], [9.94, -12.74, 7.08], [11.35, -11.32, 5.66], [12.76, -9.91, 7.09], [4.19, -18.37, 7.02], [5.63, -19.8, 8.47], [8.5, -16.98, 8.45], [9.91, -15.6, 9.92], [0.01, -11.34, 0.0], [1.42, -9.92, 1.41], [2.84, -8.51, -0.01], [4.25, -7.1, 1.4], [5.67, -5.67, 0.0], [7.08, -4.25, 1.41], [0.02, -14.18, 2.85], [1.43, -12.76, 4.26], [2.83, -11.34, 2.83], [4.25, -9.92, 4.25], [5.67, -8.5, 2.84], [7.09, -7.07, 4.27], [2.84, -14.2, 5.68], [4.25, -12.77, 7.09], [5.66, -11.35, 5.67], [7.07, -9.93, 7.09], [8.49, -8.51, 5.68], [9.92, -7.08, 7.09], [2.87, -17.05, 8.51], [4.22, -15.56, 9.93], [5.67, -14.18, 8.51], [7.09, -12.75, 9.92], [8.5, -11.34, 8.5], [9.92, -9.93, 9.92], [5.61, -16.98, 11.34], [7.09, -15.6, 12.74], [-0.01, -5.67, -0.01], [1.41, -4.26, 1.42], [2.83, -2.83, 0.01], [4.25, -1.42, 1.43], [-2.82, -11.37, 2.85], [-1.42, -9.92, 4.25], [0.0, -8.51, 2.83], [1.41, -7.09, 4.24], [2.84, -5.69, 2.81], [4.22, -4.26, 4.22], [-2.82, -14.18, 5.68], [-1.42, -12.75, 7.09], [0.0, -11.35, 5.66], [1.42, -9.93, 7.08], [2.83, -8.51, 5.65], [4.25, -7.1, 7.08], [5.61, -5.66, 5.64], [7.1, -4.26, 7.1], [0.0, -14.18, 8.5], [1.41, -12.76, 9.93], [2.83, -11.35, 8.5], [4.24, -9.93, 9.92], [5.66, -8.51, 8.51], [7.09, -7.11, 9.93], [2.83, -14.15, 11.36], [4.25, -12.74, 12.77], [5.67, -11.34, 11.34], [7.09, -9.92, 12.76], [2.83, -16.99, 14.18], [4.25, -15.59, 15.59], [0.0, 0.01, 0.01], [1.43, 1.41, 1.42], [-2.84, -5.66, 2.83], [-1.42, -4.25, 4.25], [0.0, -2.83, 2.84], [1.42, -1.44, 4.26], [-5.68, -11.34, 5.68], [-4.27, -9.92, 7.09], [-2.85, -8.52, 5.67], [-1.44, -7.1, 7.08], [-0.03, -5.69, 5.67], [1.38, -4.27, 7.06], [-2.84, -11.34, 8.5], [-1.4, -9.92, 9.9], [0.01, -8.5, 8.49], [1.43, -7.07, 9.92], [-2.84, -14.17, 11.33], [-1.43, -12.76, 12.77], [-0.01, -11.33, 11.34], [1.41, -9.92, 12.76], [0.0, -14.17, 14.18], [1.42, -12.76, 15.59], [-5.67, -5.67, 5.67], [-4.25, -4.25, 7.08], [-5.68, -8.51, 8.51], [-4.26, -7.08, 9.92], [-5.67, -11.34, 11.35], [-4.24, -9.89, 12.72]]}}, "run_times": ["r²SCAN relaxation of the crystal's own cell in VASP (2 atoms): 49 s on 16 vCPUs (AMD EPYC).", "r²SCAN relaxation in VASP (144 atoms): 254 s on 32 vCPUs (Intel Xeon).", "a leg of a r²SCAN trajectory in VASP, 13 runs (144 atoms): 888 to 3,703 s each on 32 vCPUs (AMD EPYC, Intel Xeon).", "r²SCAN relaxation after a trajectory, in VASP, 3 runs (144 atoms): 459 to 2,322 s each on 32 vCPUs (AMD EPYC).", "single points in VASP (r²SCAN, PBEsol, RPBE), 3 runs (144 atoms): 144 to 275 s each on 32 vCPUs (AMD EPYC).", "single point in VASP (r²SCAN), 4 runs (144 atoms): 129 to 383 s each on 32 vCPUs (AMD EPYC, Intel Xeon).", "single points in VASP (r²SCAN, HSE06), 3 runs (144 atoms): 1,364 to 1,860 s each on 32 vCPUs (AMD EPYC, Intel Xeon).", "r²SCAN single point in VASP, with Bader's charges by critic2 (144 atoms): 173 s on 32 vCPUs (AMD EPYC)."]}